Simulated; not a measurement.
{"material": "amorphous Ti₁O₁.₇₁N₀.₁₉ on 4H-SiC", "family": "amorphous insulators on GaN and silicon carbide", "design": {"channel": "4H-SiC", "host": "Ti", "guest": null, "share": 0.3, "nitrogen": 0.1}, "what": "one cell of amorphous Ti₁O₁.₇₁N₀.₁₉", "formula": "Ti36N6O63", "method": "Quenched from the melt with the learned potential PET-MAD, which also gave the vibrations, and relaxed with its cell in r²SCAN (our DFT code). The gap with vibrations is from one snapshot, so its difference from the gap at rest is noisy. A gap is at Γ. It passes over one filled level for every 20 anions, and up to as many empty ones that are spread over fewer than ten atoms. The number of empty levels that are passed over is 0 in r²SCAN, 0 in HSE06, and in dielectric-dependent PBE0 0 at rest and 1 in the snapshot. So those four gaps may not all end on the same level. With no empty level passed over in each, and the same filled ones, the gaps would be 2.86, 3.90, 4.30 and 4.01 eV. Our DFT code is version 0.2.0, and VASP is version 6.6.1, in our patched build r10. PET-MAD gives forces in two ways, as the gradient of its energy and by a quicker direct prediction, which needn't agree with it. This cell was quenched with the gradient, and the glasses in the method's own check against measurements with the direct forces. The optical permittivity is from r²SCAN in VASP.", "check_against_measurements": {"summary": "Barriers for holes were compared with 18 photoemission values from three groups, mostly of simple oxides on GaN. A change of insulator within one group's values was 0.63 eV off, against 1.03 eV for predicting no change, but among the metal oxides alone it was hardly better than predicting no change. Barriers for electrons failed the same check (1.6 eV off, no better than no change), and oxynitrides, the interface's own dipole and the other properties are unchecked.", "properties": {"barrier for holes": {"bar": "missed, with an error in a change of 0.63 eV, where 0.5 was allowed and predicting no change gives 1.03", "least_change_taken_as_resolved": "0.65 eV"}}, "failed": {"barrier for electrons": "an error in a change of 1.63 eV, against a bar of 0.50 and 1.60 for predicting no change"}}, "known_limit": "Against 12 measured cases on GaN and SiC, ten of this method's conduction edges were within about 0.8 eV, as often high as low. MgO's was about 3 eV too low, and that of an oxide of Al and Ti 1.5 eV too high. So a change in the barrier for electrons between insulators was no better than predicting none.", "caveats": ["By our own rule, a cell is partly crystallised if its cations' strongest Bragg peak is over half a perfect crystal's. Glassy ones have 0.15 to 0.4 of it, and some lie between.", "The hybrid's gaps of these glasses can miss those of real films by about 2 eV either way. Silica's is 9.9 eV against a measured 8.9 (Afanas'ev and Stesmans, 2000), and MgO's barriers on GaN are 2.3 eV for holes and 0.1 for electrons, against a measured 1.2 and 2.8 (Supardan and colleagues, 2019)."], "quench_ps": 13.8, "partly_crystallised": false, "density_g_cm3": 3.226, "optical_permittivity_zz": 4.78, "gap_ev": {"r2scan": 2.856, "hse06": 3.904, "dielectric_dependent_pbe0": 4.303, "dielectric_dependent_pbe0_with_vibrations": 4.11}, "cations": {"Ti": {"anions_around": 5.056, "median_bond_angstrom": 1.893}}, "largest_force_left_ev_angstrom": 0.043, "structure_from_learned_potential": {"lattice_angstrom": [[11.327, 0.0, 0.0], [0.0, 11.327, 0.0], [0.0, 0.0, 11.327]], "sites_fractional": [["Ti", 0.0437, 0.9924, 0.4646], ["O", 0.8452, 0.5385, 0.0924], ["O", 0.9935, 0.0589, 0.8095], ["Ti", 0.5568, 0.5819, 0.5194], ["O", 0.3766, 0.8407, 0.2089], ["O", 0.6397, 0.4452, 0.7427], ["O", 0.6328, 0.2044, 0.1295], ["Ti", 0.3951, 0.1914, 0.8049], ["O", 0.9899, 0.5687, 0.7144], ["O", 0.3193, 0.0547, 0.092], ["O", 0.7453, 0.269, 0.4575], ["O", 0.7166, 0.5163, 0.5136], ["O", 0.6066, 0.8451, 0.3323], ["O", 0.8714, 0.2121, 0.2293], ["Ti", 0.563, 0.06, 0.6223], ["Ti", 0.9881, 0.6971, 0.5861], ["Ti", 0.2875, 0.1639, 0.2239], ["O", 0.4175, 0.3705, 0.7768], ["Ti", 0.3296, 0.1117, 0.4808], ["Ti", 0.5284, 0.3262, 0.1001], ["O", 0.3914, 0.8083, 0.4188], ["Ti", 0.7306, 0.8159, 0.2344], ["Ti", 0.3847, 0.384, 0.6175], ["O", 0.9021, 0.0975, 0.0462], ["O", 0.1637, 0.0895, 0.5286], ["O", 0.526, 0.614, 0.9268], ["O", 0.4013, 0.2688, 0.1846], ["Ti", 0.163, 0.2763, 0.5216], ["N", 0.4797, 0.0399, 0.4837], ["O", 0.6745, 0.9442, 0.6246], ["O", 0.2607, 0.245, 0.3899], ["O", 0.3169, 0.0415, 0.3276], ["Ti", 0.9121, 0.6464, 0.8423], ["Ti", 0.0426, 0.798, 0.2173], ["O", 0.2596, 0.637, 0.9098], ["Ti", 0.09, 0.1929, 0.8206], ["O", 0.151, 0.7005, 0.5733], ["N", 0.0366, 0.7876, 0.8164], ["O", 0.1319, 0.1746, 0.1844], ["Ti", 0.8874, 0.2502, 0.3902], ["Ti", 0.8222, 0.0712, 0.9041], ["O", 0.0171, 0.6391, 0.9757], ["Ti", 0.9782, 0.4158, 0.6279], ["Ti", 0.9546, 0.9052, 0.7471], ["Ti", 0.4689, 0.9315, 0.3435], ["Ti", 0.319, 0.8998, 0.0722], ["O", 0.5265, 0.4033, 0.5329], ["Ti", 0.763, 0.3762, 0.8329], ["N", 0.0137, 0.3201, 0.4795], ["O", 0.4207, 0.4209, 0.9978], ["Ti", 0.5286, 0.0608, 0.0537], ["Ti", 0.8363, 0.5772, 0.4226], ["Ti", 0.747, 0.5098, 0.2051], ["Ti", 0.766, 0.104, 0.1526], ["O", 0.795, 0.2154, 0.8506], ["O", 0.6925, 0.035, 0.0037], ["O", 0.1541, 0.8221, 0.0868], ["O", 0.0791, 0.8986, 0.341], ["O", 0.0025, 0.3801, 0.1539], ["O", 0.0039, 0.8973, 0.5902], ["O", 0.5549, 0.8094, 0.7953], ["O", 0.7629, 0.9839, 0.2449], ["O", 0.641, 0.3822, 0.9538], ["N", 0.4788, 0.905, 0.989], ["O", 0.5236, 0.0235, 0.2031], ["O", 0.6244, 0.7093, 0.5957], ["O", 0.6182, 0.2123, 0.6503], ["O", 0.8588, 0.7509, 0.6908], ["Ti", 0.4241, 0.9012, 0.8365], ["O", 0.7527, 0.6508, 0.2927], ["O", 0.7486, 0.7089, 0.8726], ["O", 0.8628, 0.4861, 0.8729], ["O", 0.66, 0.7717, 0.1002], ["O", 0.9738, 0.5382, 0.5094], ["O", 0.4735, 0.1893, 0.9495], ["O", 0.2268, 0.4359, 0.5587], ["O", 0.5186, 0.6092, 0.3728], ["O", 0.0385, 0.6364, 0.2376], ["O", 0.2446, 0.1596, 0.8409], ["O", 0.3843, 0.6276, 0.149], ["O", 0.2687, 0.6073, 0.3658], ["O", 0.6019, 0.4391, 0.1825], ["O", 0.4024, 0.5779, 0.5954], ["Ti", 0.3171, 0.5461, 0.0345], ["Ti", 0.6771, 0.3443, 0.5807], ["O", 0.0466, 0.2601, 0.952], ["O", 0.8952, 0.7287, 0.4595], ["O", 0.8398, 0.4432, 0.3213], ["N", 0.4534, 0.0413, 0.7521], ["Ti", 0.3923, 0.6906, 0.3024], ["O", 0.8338, 0.3618, 0.665], ["Ti", 0.1493, 0.75, 0.9305], ["Ti", 0.0191, 0.5357, 0.115], ["Ti", 0.6116, 0.7473, 0.9484], ["Ti", 0.0051, 0.2313, 0.1112], ["N", 0.3425, 0.2293, 0.6097], ["O", 0.9306, 0.0975, 0.433], ["O", 0.0851, 0.3022, 0.696], ["O", 0.8974, 0.8206, 0.1801], ["Ti", 0.6957, 0.8041, 0.6983], ["O", 0.2722, 0.8712, 0.8972], ["O", 0.1785, 0.4997, 0.0864], ["Ti", 0.2568, 0.5968, 0.5214], ["Ti", 0.5294, 0.4617, 0.8722], ["O", 0.8052, 0.9355, 0.8133]]}, "structure_after_r2scan": {"lattice_angstrom": [[11.181, -0.033, -0.046], [-0.033, 11.201, -0.042], [-0.046, -0.042, 11.572]], "sites_fractional": [["Ti", 0.0358, 0.9875, 0.4616], ["O", 0.8554, 0.5077, 0.0939], ["O", 0.9956, 0.0654, 0.8154], ["Ti", 0.553, 0.5828, 0.5191], ["O", 0.386, 0.84, 0.2105], ["O", 0.6352, 0.4513, 0.7427], ["O", 0.6331, 0.2078, 0.125], ["Ti", 0.3972, 0.1962, 0.817], ["O", 0.9899, 0.5726, 0.7119], ["O", 0.3366, 0.0528, 0.0951], ["O", 0.7392, 0.2631, 0.4597], ["O", 0.7146, 0.5148, 0.5123], ["O", 0.6171, 0.8419, 0.3363], ["O", 0.8692, 0.2146, 0.2268], ["Ti", 0.5592, 0.0593, 0.6287], ["Ti", 0.9835, 0.6996, 0.5875], ["Ti", 0.2875, 0.1676, 0.2236], ["O", 0.4144, 0.3674, 0.7731], ["Ti", 0.3286, 0.1061, 0.4741], ["Ti", 0.5281, 0.3292, 0.092], ["O", 0.3939, 0.8077, 0.4151], ["Ti", 0.7369, 0.8115, 0.2328], ["Ti", 0.3784, 0.3875, 0.6164], ["O", 0.9018, 0.0969, 0.0478], ["O", 0.1616, 0.0844, 0.5162], ["O", 0.5221, 0.6182, 0.9305], ["O", 0.4002, 0.2721, 0.1781], ["Ti", 0.1636, 0.2763, 0.5084], ["N", 0.4775, 0.0335, 0.4903], ["O", 0.674, 0.9457, 0.6285], ["O", 0.2478, 0.245, 0.3758], ["O", 0.3322, 0.0461, 0.3215], ["Ti", 0.9131, 0.6506, 0.8419], ["Ti", 0.0494, 0.794, 0.2147], ["O", 0.2621, 0.6424, 0.9077], ["Ti", 0.0857, 0.2055, 0.8311], ["O", 0.1483, 0.7083, 0.5694], ["N", 0.0364, 0.7945, 0.8203], ["O", 0.1324, 0.1523, 0.1736], ["Ti", 0.8823, 0.2543, 0.3883], ["Ti", 0.8194, 0.0729, 0.9084], ["O", 0.0163, 0.6398, 0.9755], ["Ti", 0.9777, 0.4161, 0.6305], ["Ti", 0.9551, 0.9131, 0.7486], ["Ti", 0.4795, 0.929, 0.3453], ["Ti", 0.3255, 0.8955, 0.075], ["O", 0.5222, 0.4049, 0.5351], ["Ti", 0.7611, 0.3788, 0.83], ["N", 0.0054, 0.318, 0.4865], ["O", 0.4181, 0.4204, 0.9895], ["Ti", 0.5247, 0.0623, 0.0636], ["Ti", 0.8354, 0.5753, 0.4241], ["Ti", 0.7533, 0.4985, 0.2059], ["Ti", 0.7661, 0.1007, 0.1512], ["O", 0.794, 0.2179, 0.8532], ["O", 0.6908, 0.0343, 0.0035], ["O", 0.1591, 0.8226, 0.0888], ["O", 0.0773, 0.8891, 0.3436], ["O", 0.0288, 0.3749, 0.18], ["O", 0.9976, 0.9011, 0.5924], ["O", 0.553, 0.8091, 0.7977], ["O", 0.7747, 0.9781, 0.2399], ["O", 0.6393, 0.386, 0.9486], ["N", 0.4844, 0.9031, 0.9917], ["O", 0.5403, 0.0228, 0.2085], ["O", 0.622, 0.7077, 0.6005], ["O", 0.6132, 0.2143, 0.6536], ["O", 0.8577, 0.7526, 0.6946], ["Ti", 0.4234, 0.9035, 0.8411], ["O", 0.7622, 0.6432, 0.2858], ["O", 0.7503, 0.7122, 0.8767], ["O", 0.863, 0.4892, 0.8697], ["O", 0.6606, 0.7684, 0.1025], ["O", 0.9736, 0.5403, 0.51], ["O", 0.4743, 0.1923, 0.9548], ["O", 0.2191, 0.4375, 0.5547], ["O", 0.52, 0.6071, 0.3724], ["O", 0.049, 0.631, 0.2314], ["O", 0.2425, 0.1713, 0.8481], ["O", 0.3781, 0.626, 0.1497], ["O", 0.2643, 0.6098, 0.3645], ["O", 0.6009, 0.4441, 0.1751], ["O", 0.3965, 0.5818, 0.5919], ["Ti", 0.32, 0.5485, 0.0275], ["Ti", 0.6761, 0.3433, 0.5797], ["O", 0.0391, 0.2722, 0.9616], ["O", 0.8832, 0.7298, 0.4646], ["O", 0.838, 0.4325, 0.3271], ["N", 0.4473, 0.0446, 0.7553], ["Ti", 0.393, 0.6876, 0.3014], ["O", 0.829, 0.3634, 0.6669], ["Ti", 0.1462, 0.7509, 0.9344], ["Ti", 0.0267, 0.5252, 0.1148], ["Ti", 0.6122, 0.7518, 0.9516], ["Ti", 0.0073, 0.2314, 0.1171], ["N", 0.3337, 0.2343, 0.5905], ["O", 0.9276, 0.0955, 0.4227], ["O", 0.0789, 0.3078, 0.7051], ["O", 0.9028, 0.811, 0.174], ["Ti", 0.6932, 0.8056, 0.7023], ["O", 0.2726, 0.8767, 0.9034], ["O", 0.1803, 0.4906, 0.0658], ["Ti", 0.2504, 0.5999, 0.5165], ["Ti", 0.5282, 0.4665, 0.8679], ["O", 0.8043, 0.9387, 0.8139]]}, "run_times": ["r²SCAN and HSE06 on the channel's crystal in our DFT code (8 atoms): 8 s on 16 vCPUs (Intel Xeon).", "melt and quench of the insulator on the channel with PET-MAD, 10 runs (278 atoms): 992 to 1,793 s each on 16 vCPUs (AMD EPYC, Intel Xeon).", "r²SCAN relaxation of the stack in our DFT code, 10 runs (374 atoms): 241 to 903 s each on 16 vCPUs (AMD EPYC, Intel Xeon).", "melt, quench and vibrations of the glass with PET-MAD, on its energy's gradient, 6 runs (105 atoms): 2,239 to 2,509 s each on 4 vCPUs (AMD EPYC).", "r²SCAN relaxation of the glass in our DFT code, 6 runs (105 atoms): 143 to 423 s each on 16 vCPUs (AMD EPYC).", "levels of the glass in our DFT code, once with HSE06 and twice with dielectric-dependent PBE0, 6 runs (105 atoms): 266 to 446 s each on 16 vCPUs (AMD EPYC, Intel Xeon)."]}